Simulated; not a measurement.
{"formula": "Ca4Au2N", "space_group": "I4/mmm", "property": "Bader charges", "method": {"name": "r²SCAN, with Bader's analysis of the density", "program": "our DFT code", "known_error": "In our tests on over 100 crystals, our DFT code's and VASP's mean charges of an element differed by 0.01 e in the median, and by about 0.3 e at most, in perchlorates, where our DFT code's match a calculation with all the electrons."}, "notes": ["A Bader charge is not an oxidation state: in a salt it's usually smaller, and in an alloy it also counts how the atoms share the space.", "Our own script averages the atoms' charges, and gives any maximum of the density on a bond between two like atoms of a non-metal or metalloid to those atoms.", "Electrons between the atoms, as in an electride, count as an atom's unless the density has a maximum there.", "The values leave out spin–orbit coupling."], "structure": {"cell": {"a": 4.731, "c": 15.097}, "sites": [["Ca", "4c", 0, 0.5, 0], ["Ca", "4e", 0, 0, 0.1627], ["Au", "4e", 0, 0, 0.3618], ["N", "2a", 0, 0, 0]], "relaxed_in": "r²SCAN", "starting_structure": "a calculated one from the Alexandria database"}, "values": {"mean_charges_e": {"Ca": 1.38, "Au": -1.76, "N": -2.0}, "mean_basin_volumes_Å3": {"Ca": 14.6, "Au": 45.9, "N": 18.6}}, "ground_state": {"method": "r²SCAN", "program": "our DFT code", "energy_above_hull_meV_per_atom": 45, "magnetic_order": "none"}, "run_times": {"this_property": ["Our DFT code, r²SCAN single point with Bader charges (7 atoms, 512 k-points): 14 s on 4 vCPUs (AMD EPYC)."]}}